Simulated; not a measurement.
{"formula": "Ba2CaBi2CuF14", "space_group": "C2/c", "property": "phonon spectrum", "method": {"name": "harmonic phonons by finite displacements in r²SCAN", "program": "Our DFT code for the forces and phonopy 4.13 for the interpolation, with our own scripts for the force constants and sums", "known_error": "In our tests of r²SCAN, 11 of 136 crystals with a measured structure had an imaginary mode, and in 7 crystals whose lowest mode was at 20i to 73i cm⁻¹, VASP's lay within 9 cm⁻¹ of it."}, "notes": ["The force constants are from frozen waves at 6 distinct wavevectors, on a superlattice that is at least 10 Å across.", "The LO–TO splitting is from Born charges and ε∞ found by perturbation theory in our DFT code with PBEsol+U, on the crystal as relaxed in PBEsol+U, with a U of 7 eV on Cu, so the longitudinal modes and the highest frequency are less sure than the rest.", "The optical frequencies at Γ are without the shift of the longitudinal modes.", "The zone's boundary is listed only where a wave doubles the cell.", "The dispersion's lines are in the reciprocal axes of the conventional cell, and run from Γ up to the wave that doubles the primitive cell. A point with * is interpolated, which is least sure for the lowest branches, and can make a real mode imaginary. At ζ = 0 the longitudinal modes have their shift for that direction. Only the lowest and the highest modes are listed, and … stands for the rest.", "A negative frequency is an imaginary one.", "Wavevectors q are in the reciprocal axes of the conventional cell.", "The vibrations are calculated without spin–orbit coupling, which can shift them with such heavy atoms.", "The remaining notes are on the crystal's structure and ground state.", "r²SCAN can choose the wrong magnetic order, or give one to a crystal that really has none."], "caution": "Some of these results are doubtful; see the notes after them.", "values": {"has_imaginary_modes": true, "most_imaginary_frequency_cm-1": -24, "most_imaginary_at": "q = (1/2, 1/2, 1/2)", "highest_frequency_cm-1": 500, "optical_frequencies_at_gamma_cm-1": [23, 33, 36, 40, 45, 46, 48, 53, 61, 65, 66, 70, 71, 72, 75, 76, 81, 83, 83, 88, 95, 95, 97, 102, 105, 107, 118, 120, 120, 122, 122, 127, 130, 133, 137, 140, 141, 142, 147, 147, 147, 150, 152, 154, 154, 155, 158, 158, 167, 169, 181, 181, 183, 184, 185, 189, 192, 198, 199, 201, 204, 211, 211, 212, 222, 223, 225, 228, 228, 233, 238, 242, 245, 250, 251, 256, 256, 257, 270, 274, 282, 283, 285, 288, 290, 293, 295, 299, 301, 307, 308, 311, 314, 320, 320, 327, 329, 331, 348, 357, 363, 370, 377, 380, 385, 395, 396, 400, 423, 435, 441, 441, 445, 445, 457, 474, 475], "highest_longitudinal_frequency_at_gamma_cm-1": 500, "frequencies_at_zone_boundary_cm-1": {"q = (1/2, 1/2, 1/2)": [-24, 15, 38, 39, 47, 52, 54, 56, 59, 60, 65, 67, 70, 70, 75, 80, 80, 81, 84, 84, 86, 87, 90, 90, 100, 101, 101, 105, 105, 108, 113, 115, 115, 117, 123, 124, 131, 132, 136, 140, 144, 146, 150, 151, 151, 156, 159, 160, 163, 167, 172, 173, 175, 181, 182, 184, 187, 192, 192, 194, 197, 199, 207, 208, 209, 212, 214, 214, 220, 222, 224, 228, 231, 238, 243, 247, 249, 256, 259, 259, 264, 267, 270, 272, 280, 280, 284, 285, 290, 290, 302, 302, 308, 315, 321, 322, 329, 335, 338, 340, 344, 348, 355, 357, 371, 374, 384, 385, 391, 397, 406, 408, 426, 428, 443, 445, 451, 453, 491, 492], "q = (1/2, 1/2, 0)": [-18, 20, 32, 38, 46, 50, 55, 56, 61, 66, 66, 67, 69, 71, 72, 74, 76, 78, 83, 86, 88, 89, 90, 93, 95, 101, 103, 106, 107, 107, 114, 115, 116, 118, 121, 125, 130, 132, 136, 140, 143, 147, 149, 150, 154, 154, 156, 163, 164, 169, 170, 175, 176, 179, 181, 183, 186, 189, 195, 195, 198, 200, 205, 206, 209, 210, 214, 217, 219, 225, 226, 227, 233, 235, 245, 249, 250, 250, 258, 258, 262, 267, 274, 275, 278, 280, 284, 286, 288, 293, 304, 305, 309, 310, 320, 321, 329, 331, 336, 345, 346, 348, 353, 360, 364, 381, 384, 387, 394, 396, 400, 411, 424, 432, 439, 447, 451, 453, 488, 494], "q = (1, 0, 0)": [13, 31, 33, 35, 37, 44, 48, 50, 54, 58, 59, 66, 66, 72, 72, 75, 76, 76, 79, 80, 82, 88, 97, 98, 99, 103, 107, 109, 112, 112, 112, 113, 113, 118, 130, 134, 134, 138, 139, 139, 141, 144, 146, 147, 150, 153, 154, 156, 158, 158, 162, 163, 171, 173, 178, 182, 183, 187, 193, 197, 198, 198, 198, 201, 203, 207, 213, 219, 220, 226, 231, 233, 236, 238, 244, 247, 247, 251, 255, 265, 266, 270, 276, 277, 283, 285, 286, 293, 298, 302, 304, 304, 312, 316, 318, 321, 323, 324, 329, 335, 349, 354, 361, 361, 377, 383, 384, 390, 396, 400, 402, 429, 433, 442, 445, 446, 446, 453, 480, 484], "q = (0, 0, 1/2)": [14, 14, 22, 22, 35, 35, 39, 39, 47, 47, 58, 58, 62, 62, 68, 68, 78, 78, 81, 81, 83, 83, 88, 88, 98, 98, 106, 106, 112, 112, 121, 121, 122, 122, 127, 127, 138, 138, 141, 141, 146, 146, 149, 149, 149, 149, 154, 154, 157, 157, 165, 165, 176, 176, 181, 181, 188, 188, 195, 195, 198, 198, 205, 205, 211, 211, 217, 217, 227, 227, 228, 228, 237, 237, 246, 246, 251, 251, 256, 256, 261, 261, 282, 282, 285, 285, 294, 294, 298, 298, 303, 303, 310, 310, 317, 317, 324, 324, 326, 326, 345, 345, 367, 367, 374, 374, 387, 387, 399, 399, 422, 422, 440, 440, 445, 445, 455, 455, 475, 475], "q = (1, 0, 1/2)": [23, 23, 34, 34, 45, 45, 50, 50, 55, 55, 61, 61, 66, 66, 70, 70, 77, 77, 83, 83, 91, 91, 93, 93, 102, 102, 106, 106, 112, 112, 113, 113, 117, 117, 131, 131, 135, 135, 140, 140, 145, 145, 146, 146, 151, 151, 154, 154, 159, 159, 160, 160, 178, 178, 179, 179, 186, 186, 189, 189, 197, 197, 202, 202, 205, 205, 217, 217, 221, 221, 236, 236, 237, 237, 244, 244, 251, 251, 257, 257, 265, 265, 277, 277, 285, 285, 294, 294, 299, 299, 302, 302, 312, 312, 319, 319, 326, 326, 332, 332, 351, 351, 363, 363, 376, 376, 388, 388, 396, 396, 420, 420, 436, 436, 445, 445, 451, 451, 482, 482]}, "dispersion_cm-1": {"(ζ, 0, 0)": {"ζ = 0": [0, 0, 0, 23, 33, 36, 40, 46, 46, 48, 53, 61, 65, 66, 70, 71, 72, "…", 445, 446, 457, 475, 482], "ζ = 1/2*": [16, 24, 26, 28, 36, 44, 46, 48, 48, 53, 54, 64, 65, 67, 71, "…", 445, 446, 455, 478, 483], "ζ = 1": [13, 31, 33, 35, 37, 44, 48, 50, 54, 58, 59, 66, 66, 72, 72, "…", 445, 446, 453, 480, 484]}, "(0, ζ, 0)": {"ζ = 0": [0, 0, 0, 23, 33, 36, 40, 45, 47, 48, 53, 61, 65, 66, 70, 71, 72, "…", 445, 454, 457, 474, 500], "ζ = 5/12*": [-17, 16, 31, 35, 45, 54, 57, 57, 58, 63, 64, 66, 69, 69, 73, "…", 448, 452, 452, 489, 495], "ζ = 1/2*": [-15, 12, 32, 37, 46, 49, 57, 59, 62, 66, 67, 69, 71, 71, 72, "…", 447, 451, 452, 488, 494], "ζ = 1": [13, 31, 33, 35, 37, 44, 48, 50, 54, 58, 59, 66, 66, 72, 72, "…", 445, 446, 453, 480, 484]}, "(0, 0, ζ)": {"ζ = 0": [0, 0, 0, 23, 33, 36, 42, 45, 46, 48, 53, 61, 65, 66, 70, 71, 75, "…", 445, 450, 457, 475, 475], "ζ = 1/4*": [8, 9, 20, 22, 29, 36, 41, 44, 44, 53, 55, 59, 61, 65, 66, "…", 445, 452, 457, 475, 475], "ζ = 1/2": [14, 14, 22, 22, 35, 35, 39, 39, 47, 47, 58, 58, 62, 62, 68, 68, 78, 78, 81, 81, 83, 83, 88, 88, 98, 98, 106, 106, 112, 112, "…", 422, 422, 440, 440, 445, 445, 455, 455, 475, 475]}}, "density_of_states": {"bin_width_cm-1": 25, "percent_of_modes": [1, 4, 7, 8, 8, 8, 7, 8, 7, 6, 5, 6, 6, 3, 4, 4, 2, 4, 1, 2], "percent_imaginary": 0.5}, "mean_frequency_cm-1": null, "zero_point_energy_meV_per_atom": null, "vibrational_entropy_J_per_K_mol_atoms": null, "isochoric_heat_capacity_J_per_K_mol_atoms": null}, "structure": {"cell": {"a": 14.01, "b": 5.422, "c": 16.521, "beta": 91.35}, "sites": [["Ba", "8f", 0.1876, 0.4164, 0.3824], ["Ca", "4e", 0, 0.9628, 0.25], ["Bi", "8f", 0.1, 0.4748, 0.1209], ["Cu", "4a", 0, 0, 0], ["F", "8f", 0.0204, 0.1176, 0.3888], ["F", "8f", 0.0349, 0.3628, 0.8281], ["F", "8f", 0.0713, 0.2912, 0.9847], ["F", "8f", 0.1164, 0.2594, 0.2382], ["F", "8f", 0.1452, 0.2217, 0.5308], ["F", "8f", 0.1508, 0.2211, 0.6969], ["F", "8f", 0.245, 0.1056, 0.8867]], "relaxed_in": "r²SCAN", "starting_structure": "a calculated one from the Alexandria database"}, "ground_state": {"method": "r²SCAN", "program": "our DFT code", "energy_above_hull_meV_per_atom": 56, "magnetic_order": "ferromagnetic", "kind_of_order_is_decided_in_this_method": false}, "notes_on_the_results": {"notes": ["There are imaginary modes at 2 of the 6 wavevectors that were calculated. The lowest calculated mode is 24i cm⁻¹ at q = (1/2, 1/2, 1/2). It has 52% of its kinetic energy on F and 37% on Bi. F moves furthest. So the crystal would probably distort at 0 K, unless zero-point motion prevents it. Heat can make such a structure stable, which harmonic phonons can't show.", "The sums over the modes don't count as values, since they need every mode to be real. With every imaginary mode, which is 0.5% of all, taken as a real one of the same size, the sums over the zone give a mean frequency of 212 cm⁻¹, a zero-point energy of 39.4 meV per atom, and at 298 K an entropy of 30.9 and a heat capacity of 22.4 J/(K·mol of atoms). The lowest gap in the spectrum runs from 460 to 474 cm⁻¹.", "The forces are those of its calculated ferromagnetic order at 0 K.", "The remaining notes are on the crystal's structure and ground state.", "The magnetic order is undecided, since the lowest states are too close to rank with confidence.", "Without a U, the gap in r²SCAN of a compound with moments on an open d shell can be several times too narrow."]}, "run_times": {"this_property": ["Our DFT code, r²SCAN single point, 280 runs (spin-polarised): from 71 s (40 atoms, 64 k-points) to 19 min (80 atoms, 32 k-points) on 16 vCPUs, summing to 33 h.", "Our DFT code, PBEsol+U single point, 3 runs (40 atoms, spin-polarised): from 19 s (24 k-points) to 84 s (80 k-points) on 16 vCPUs (Intel Xeon), summing to 2.1 min.", "Our DFT code, PBEsol+U search for the lowest filling of the orbitals (40 atoms, 5 k-points, spin-polarised, light settings): 4.0 min on 4 vCPUs (Intel Xeon).", "Our DFT code, PBEsol+U relaxation (40 atoms, 24 k-points, spin-polarised, 6 steps): 68 s on 16 vCPUs (Intel Xeon).", "Our DFT code, PBEsol+U single point with band energies, 2 runs (40 atoms, 80 k-points, spin-polarised): 63 s (bands at 17 k-points) and 1.7 min (bands at 36 k-points) on 16 vCPUs (Intel Xeon).", "Our DFT code, PBEsol+U DFPT permittivity and Born charges with their ground state (40 atoms, 24 k-points, further k-points of its own for the field's response, spin-polarised): 4.0 min on 16 vCPUs (Intel Xeon).", "phonopy, phonon spectrum and thermal properties from given force constants (40 atoms): 20 s on 4 vCPUs (AMD EPYC).", "phonopy, phonon density of states from given force constants (40 atoms): 6 s on 4 vCPUs (AMD EPYC).", "phonopy, phonon dispersion from given force constants (40 atoms): 3 s on 4 vCPUs (AMD EPYC).", "Together these used 533 vCPU-hours."]}}